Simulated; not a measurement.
{"formula": "Cu3Al", "space_group": "Fm-3m", "property": "dilute substitutional solute", "of": {"solute": "Ir"}, "method": {"name": "r²SCAN supercell, relaxed in a fixed cell and corrected for its strain", "program": "dft", "known_error": "In pure non-magnetic metals, plain r²SCAN missed 22 measured heats of solution by 0.13 eV on average and up to 0.5, 32 changes of volume by 0.6 Å³ and up to 3.8, with transition metals' the worst, and 18 bindings with a vacancy by 0.07 eV and up to 0.2, and all three heats at saturation were 0.3 to 0.7 eV too high; no compound was checked."}, "notes": ["One atom of Ir took the place of one of Cu or Al in a supercell of 64 atoms that repeats every 10.0 Å, and the atoms were relaxed in the fixed cell. Each of three unlike sites was calculated.", "No site between the atoms was calculated. Each relaxation kept its starting symmetry, so a lower form with less would have been missed. Zero-point motion and the entropy of vibrations are left out.", "An element's sites are numbered in the order in which the structure lists them.", "The remaining notes are on the crystal's structure and ground state.", "A real form can lie above another if it is made at high pressure or temperature. DFT can also misrank two forms, as r²SCAN puts rutile above anatase, and hcp Co above bcc."], "structure": {"cell": {"a": 5.782}, "sites": [["Cu", "4a", 0, 0, 0], ["Cu", "8c", 0.25, 0.25, 0.25], ["Al", "4b", 0.5, 0.5, 0.5]], "relaxed_in": "r²SCAN", "starting_structure": "a calculated one from the Materials Project"}, "values": {"replaces": "Cu", "site": ["Cu", "8c", 0.25, 0.25, 0.25], "heat_of_solution_from_its_element_eV": -0.76, "chemical_potential_of_the_replaced_atom_for_that_heat_from_its_element_eV": -0.06, "heat_of_solution_at_saturation_eV": 0.84, "change_of_volume_Å3_per_solute_atom": 3.2}, "ground_state": {"method": "r²SCAN", "program": "dft", "energy_above_hull_meV_per_atom": 17, "magnetic_order": "none"}, "notes_on_the_results": {"notes": ["Its heat of solution on Cu2 is −0.76 eV, counted from fcc Ir (space group Fm-3m), so dissolving it gives off heat. That is for the growth of the host that favours the solute most, with a chemical potential, counted from the element at 0 K, of −0.06 eV for Cu, in equilibrium with solid Cu₉Al₄ from the Materials Project. It would be −0.46 eV on Cu1 and 0.75 eV on Al, in the growth that favours each. At saturation the heat on Cu2 is 0.84 eV, with chemical potentials, counted from the elements at 0 K, of −1.61 eV for Ir and −0.06 eV for Cu, in equilibrium with solid Cu₁₀Al₃ (structure by analogy) and solid IrCuAl₂ from the Materials Project. That heat depends on how stable solid Cu₁₀Al₃ really is, for which only a predicted structure was used. The higher that is, the less dissolves.", "Relaxing moves the nearest atoms: 10 Cu by between 0.04 Å inwards and 0.11 Å outwards; 4 Al by under 0.01 Å on average. By the cell's stress and the host's bulk modulus, each atom of Ir would swell the crystal by 3.2 Å³, or 27% of a mean atom's volume. The Ir has next to no moment.", "The remaining notes are on the crystal's structure and ground state.", "The crystal lies 17 meV per atom above another structure of this formula, one from the Materials Project in space group Pmmn."]}, "run_times": {"this_property": ["Choice of a supercell: 2 s on 16 vCPUs (Intel Xeon).", "r²SCAN single point, 3 runs (4 atoms, 3,456 k-points): 6 to 9 s each on 4 vCPUs (Intel Xeon), summing to 22 s.", "r²SCAN single point, 6 runs (64 atoms): from 26 s (3×3×3 k-mesh, spin-polarised) to 94 s (6×6×6 k-mesh) on 16 vCPUs (AMD EPYC), summing to 5.1 min.", "r²SCAN relaxation in a fixed cell, 6 runs (64 atoms, 3×3×3 k-mesh): from 23 s to 49 s (both of those: 4 steps) on 16 vCPUs (AMD EPYC), summing to 3.3 min.", "Together these used 2.3 vCPU-hours.", "Its runs, timed or not, include those on the perfect crystal, but not any shared ones behind its elements' energies and its competing phases."]}}